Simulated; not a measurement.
{"formula": "FrMgInF6", "space_group": "Imma", "property": "band gap", "method": {"name": "HSE06, without phonons or spin–orbit coupling, but for the values that name the coupling", "program": "dft"}, "notes": ["HSE06's band edges were sought on its k-mesh, at points where the ground state's bands lie at or near their edges, and where its own levels pointed to a narrower gap. So a place that symmetry doesn't fix is usually taken from those bands, and is only rough.", "The change that spin–orbit coupling makes to the gap is from HSE06 made self-consistent with it.", "Coordinates of k are in the reciprocal axes of the conventional cell.", "The remaining notes are on the crystal's structure and ground state.", "Nearly all the compounds of Fr from which the hull is built are copies of like elements' compounds, so a missing competing phase is likelier than usual."], "values": {"band_gap_eV": 6.81, "gap_type": "indirect", "valence_top_at": "near k = (0.58, 0, 0)", "conduction_bottom_at": "Γ", "least_direct_gap_eV": 6.89, "least_direct_gap_at": "Γ", "band_gap_with_spin_orbit_eV": 6.81, "least_direct_gap_with_spin_orbit_eV": 6.89}, "structure": {"cell": {"a": 7.433, "b": 7.732, "c": 10.634}, "sites": [["Fr", "4e", 0, 0.25, 0.5987], ["Mg", "4c", 0.25, 0.25, 0.25], ["In", "4a", 0, 0, 0], ["F", "4e", 0, 0.25, 0.3006], ["F", "4e", 0, 0.25, 0.9183], ["F", "16j", 0.204, 0.0661, 0.1214]], "relaxed_in": "r²SCAN", "starting_structure": "a guess, made by putting other elements into another crystal's structure, with its cell estimated from like compounds, by learned potentials and a fit to DFT's volumes"}, "ground_state": {"method": "r²SCAN", "program": "dft", "energy_above_hull_meV_per_atom": 0, "band_gap_eV": 5.44, "band_gap_with_spin_orbit_eV": 5.45, "magnetic_order": "none"}, "notes_on_the_results": {"on_the_method": {"known_error": "In our tests on 19 halides to which it gave over 6 eV, HSE06 was 2 eV narrower than the measured gap on average."}}, "run_times": {"this_property": ["HSE06 single point with band energies, 2 runs (18 atoms, 16 k-points): 12 s (bands at 1 k-point) and 17 s (bands at 4 k-points) on 16 vCPUs (Intel Xeon).", "HSE06+SOC single point with band energies (18 atoms, 16 k-points, bands at 1 k-point): 6.4 min on 32 vCPUs (Intel Xeon).", "Together these used 3.5 vCPU-hours."]}}